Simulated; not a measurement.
{"formula": "Ta4SiSe8", "space_group": "F-43m", "property": "band gap", "method": {"name": "HSE06, without phonons or spin–orbit coupling", "program": "dft", "known_error": "In our tests HSE06 closed several narrow gaps, of up to 0.3 eV, and an optical one of 0.75 eV. A zero can also be false where the real crystal has a lower symmetry."}, "notes": ["The calculation keeps the crystal's symmetry, so it could miss a gap that needs orbitals or charges to order, or atoms to pair."], "structure": {"cell": {"a": 10.399}, "sites": [["Ta", "16e", 0.3988, 0.3988, 0.3988], ["Si", "4a", 0, 0, 0], ["Se", "16e", 0.1327, 0.1327, 0.1327], ["Se", "16e", 0.6362, 0.6362, 0.6362]], "relaxed_in": "r²SCAN", "starting_structure": "a guess, made by putting other elements into a structure that a learned potential had relaxed, and scaling its cell"}, "values": {"band_gap_eV": 0.0, "band_gap_with_spin_orbit_eV": null}, "ground_state": {"method": "r²SCAN", "program": "dft", "energy_above_hull_meV_per_atom": 130, "band_gap_eV": 0.0, "band_gap_with_spin_orbit_eV": 0.0, "magnetic_order": "none"}, "notes_on_the_results": {"notes": ["HSE06 with spin–orbit coupling wasn't run, since so plain a metal would have no gap with it either."]}, "run_times": {"this_property": ["HSE06 single point with band energies (13 atoms, 4×4×4 k-mesh, bands at 4 k-points): 2.0 min on 16 vCPUs (AMD EPYC).", "HSE06 single point (13 atoms, 4×4×4 k-mesh): 37 s on 16 vCPUs (AMD EPYC).", "Together these used 42 vCPU-minutes."]}}